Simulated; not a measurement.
{"formula": "C20H14F2", "space_group": "P2_1/c", "property": "spin–orbit splittings at the band edges", "method": {"name": "r²SCAN with spin–orbit coupling", "program": "dft", "known_error": "In our tests on 11 semiconductors with no atom heavier than tellurium, r²SCAN's split-off energies were typically 5% under the measured ones (in Carrier and Wei, arXiv:cond-mat/0403409), while its gaps are usually too narrow, and its spin splittings have had only one test against measurement (Sakano et al., arXiv:1205.3005)."}, "notes": ["The bands, and so the gap, were made self-consistent with spin–orbit coupling, with no atom moved.", "The crystal has an inversion, which with time reversal keeps every level twofold, so no band's spins are split.", "Coordinates of k are in the reciprocal axes of the conventional cell.", "The remaining notes are on the crystal's structure and ground state.", "In a crystal of molecules, the gap in r²SCAN+rVV10 was typically 35 to 45% narrower than by G₀W₀ in our tests."], "values": {"r²SCAN_gap_without_the_coupling_eV": 2.54, "r²SCAN_gap_with_the_coupling_eV": 2.54, "valence_top_at": "zone-boundary point k = (0.5, 0, 0)", "conduction_bottom_at": "near k = (0.5, 0, −0.25)", "valence_spin_splitting_meV": 0, "valence_spin_splitting_coefficient_α_eV_Å": 0, "conduction_spin_splitting_meV": 0, "conduction_spin_splitting_coefficient_α_eV_Å": 0}, "structure": {"cell": {"a": 8.133, "b": 12.474, "c": 6.567, "beta": 99.97}, "sites": [["C", "4e", 0.0077, 0.1639, 0.4869], ["C", "4e", 0.0331, 0.1099, 0.6787], ["C", "4e", 0.0804, 0.5017, 0.5604], ["C", "4e", 0.1046, 0.5581, 0.7549], ["C", "4e", 0.1463, 0.6673, 0.1386], ["C", "4e", 0.1946, 0.1063, 0.8065], ["C", "4e", 0.2142, 0.0514, 0.9892], ["C", "4e", 0.2619, 0.5627, 0.8845], ["C", "4e", 0.2778, 0.6156, 0.0695], ["C", "4e", 0.3396, 0.1631, 0.7421], ["H", "4e", 0.112, 0.2031, 0.4359], ["H", "4e", 0.166, 0.7069, 0.2875], ["H", "4e", 0.3152, 0.249, 0.719], ["H", "4e", 0.3379, 0.0491, 0.0818], ["H", "4e", 0.3707, 0.5243, 0.8435], ["H", "4e", 0.3663, 0.1324, 0.5951], ["H", "4e", 0.4518, 0.1542, 0.8589], ["F", "4e", 0.4295, 0.6168, 0.1941]], "relaxed_in": "r²SCAN+rVV10", "starting_structure": "a measured one from the Crystallography Open Database"}, "ground_state": {"method": "r²SCAN+rVV10", "program": "dft", "energy_above_hull_meV_per_atom": 149, "magnetic_order": "none"}, "notes_on_the_results": {"notes": ["Without the coupling, neither edge is a threefold level that lies clear of the other bands, so no split-off energy is given."]}, "run_times": {"this_property": ["r²SCAN single point, 2 runs (72 atoms): 12 s (20 k-points) and 23 s (60 k-points) on 16 vCPUs.", "r²SCAN single point with band energies, 3 runs (72 atoms, 20 k-points): from 24 s (bands at 26 k-points) to 54 s (bands at 70 k-points) on 16 vCPUs (Intel Xeon), summing to 2.0 min.", "r²SCAN+SOC single point with band energies (72 atoms, 20 k-points, with a search for the band edges over many further k-points): 54 s on 16 vCPUs (Intel Xeon).", "Together these used 55 vCPU-minutes."]}}